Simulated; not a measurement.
{"film": "amorphous In–Ga–Zn oxide (In:Ga:Zn = 1:2:1)", "defect": "one H in an oxygen vacancy", "method": "Plane-wave PAW DFT in VASP 6.6.1, with the potentials In_d, Ga_d_GW, Zn, O and H, at 450 eV, in a periodic amorphous cell of about 72 metal atoms, made self-consistent at the one k-point (¼, ¼, ¼). Each run begins with a rough one in PBEsol, which in a charged cell gives a BRMIX warning, as it starts from neutral atoms. Every run is a single point at a structure that r²SCAN relaxed in our DFT code, in a cell that a learned potential had quenched. A defect's structure is a minimum from a search about one site. It needn't be the lowest there, nor its charge the stable one. The cell has one defect for about 100 O, and a uniform background cancels any charge. Its O are matched to the perfect film's by the least movement, which also names any vacant site, and a distance from the defect is from the nearest of that site and its H. r²SCAN and LAK are meta-GGAs, and HSE06 is a screened hybrid. A shift is a core electron's binding energy, as XPS sees it, less its element's mean in the perfect cell. An initial-state shift has no hole, and is that of the depth of r²SCAN's 1s level, for the metals too. A shift with the hole comes from the cost in total energy of taking an electron from one atom's O 1s, In 3d, Ga 2p or Zn 2p shell and out of the cell, while the valence electrons relax, without spin, and the atoms and the other core electrons are held. That cost less the 1s level's depth is set against its mean over eight O, or two atoms of that metal, drawn at random from the perfect cell, and the difference is added to the initial-state shift. A defect's cell is aligned with the perfect one on the levels of the half of the atoms that lie furthest from the defect. The atoms described are any hydroxyl's O, the nearest metal to any H on metal and, where electrons are trapped, the nearby metal or pair of metals whose spheres gain most s electrons in r²SCAN. Beside an H, those must also match the metals that hold the electrons in our DFT code. If that leaves no O or no metal, the most changed one is added, which is that within 4 Å whose 1s level the defect moves most, up or down. In, Ga and Zn count as bonded to O within 2.65, 2.35 and 2.5 Å, and to H within 2.45, 2.2 and 2.25, and H to O within 1.3.", "film's_making": "The film is modelled by 8 cubic, periodic and stoichiometric cells of 171 atoms, with no surface and no hydrogen of their own. A learned potential cooled each from a melt, at 10 K/ps from 1,900 to 700 K, at no pressure. r²SCAN relaxed the cells to zero pressure, though a cube keeps a shear stress of about 1 GPa, and aged them: it put a vacancy (neutral, and +2) or a proton at each O, or a hydride beside each metal atom, relaxed, undid that and relaxed again, and kept any form that was over 0.04 eV lower with no O–O or metal–metal bond. A wider search can still find lower ones. A sputtered or ALD film isn't made so, and its structure may differ.", "known_errors": "An initial-state shift can have the wrong sign beside a defect: in our first 450 or so defects, r²SCAN's hole added 0.4 to 1.0 eV at a hydroxyl, and took 0.3 to 1.0 eV from a metal with trapped electrons, 0.2 ± 0.1 from a hydride's metal and 0.1 ± 0.2 from an O beside a vacancy. Beside a charged defect that was alone, with no free carriers, the shifts would be roughly 0.2 eV higher for each positive charge and lower for each negative one, which can be 100% of them, and that isn't added. The few drawn atoms leave the zero of the shifts with a hole unsure by about 0.04 eV, or 8% of a shift of 0.5 eV. In five defects' cells, a cutoff of 600 eV or four k-points moved r²SCAN's shifts by at most 0.01 eV, or 2% of their mean size. Between gases, such shifts were within about 5% of those of PySCF with all electrons, though each metal had only two or three gases. No larger cell was tried, and no second code has repeated a film.", "lab_check": "Against hydroxyls' measured O 1s shifts in eight crystalline hydroxides and oxyhydroxides, r²SCAN's were 14% (0.16 eV) off on average, mostly too small, which passes our bar of 25%. LAK's and HSE06's were 12% off. In amorphous InGaZnO₄, ZnGa₂O₄ and ZnAl₂O₄, seven separations of O 1s from a metal's line, less the same in that metal's own oxide, were 92% (0.23 eV) off in r²SCAN, which misses that bar, though the sources themselves scatter by 0.1 to 0.3 eV. The shifts of metal–metal bonds in GaSe and InSe had the right sign and were 33% too small, but are too few for a test. No shift at a vacancy or a hydride was checked.", "series": "XPS shifts: single H atoms in oxygen vacancies in amorphous In–Ga–Zn oxide (In:Ga:Zn = 1:2:1)", "cell": {"name": "cell 6, site 119", "atoms_with_no_defect": "In18 Ga36 Zn18 O99", "side_Å": 13.02, "film's_density_g/cm³": 5.66}, "charge": "−1", "hydrogen_is": "H on metal", "metals_about_the_vacant_site_in_the_perfect_film": "InGa2", "atoms_within_4_Å_of_the_defect_or_described_below,_by_their_numbers_in_this_cell,_xyz_in_Å": "the vacant site: -0.06 -0.49 -3.43; H 170: 0.00 0.00 0.00; In 14: -1.36 0.30 -3.51; Ga 25: 1.22 0.24 -0.97; Ga 39: -0.35 -2.15 -3.15; O 83: 0.30 1.33 -2.28; Ga 53: -1.58 -1.32 0.75; O 129: 1.71 -1.19 -2.13; O 134: -1.24 0.01 2.05; O 133: 1.14 -2.49 -4.35; In 17: 2.50 -0.67 -3.99; O 169: -0.22 -2.53 0.83; O 104: 2.56 -0.72 0.37; Zn 55: 1.42 -1.72 1.62; O 157: -1.14 1.34 -5.43; O 95: -2.68 -0.95 -0.67; O 140: -2.21 2.09 0.01; In 4: -1.17 2.20 1.80; O 87: 2.44 1.70 -0.92; O 154: -1.97 -3.02 -3.70; Ga 44: 0.23 0.54 -6.47; O 124: -0.66 -1.19 6.49; O 159: 1.82 -0.47 -6.07; O 106: 2.53 1.48 -3.91; In 9: -0.90 2.92 -1.47; Ga 33: 0.61 -2.43 -6.13; O 145: -3.49 -0.39 -3.66; O 75: -2.43 1.86 -2.60; O 164: 0.10 -3.79 -2.25; O 130: 0.21 3.47 0.49; Zn 64: -3.37 0.86 -1.00; Zn 57: 3.64 1.01 0.44; Ga 49: 1.97 2.62 -2.48; O 121: 0.72 -1.50 3.49; Ga 34: -0.75 -0.49 3.84", "about_this_form": ["Its H is bonded as at charge +1, and metals nearby trap the two further electrons. Except in Ga-rich films with no In, such forms nearly always lie over their site's form at +1 in HSE06, even with the Fermi level at the conduction edge."], "atoms": [{"line": "O 1s of atom 83", "is": "the most changed O within 4 Å", "neighbours_(and_how_many_O_each_metal_has)": "Ga at 1.94 Å (4 O), Ga at 2.12 Å (5 O), In at 2.15 Å (6 O), In at 2.30 Å (4 O)", "from_the_defect_Å": 2.18, "in_the_perfect_film": "Ga at 1.81 Å (4 O), Ga at 1.88 Å (4 O), In at 2.30 Å (6 O)", "moved_from_there_Å": 1.94, "initial-state_shift_in_r²SCAN_eV": -0.98, "of_which_the_change_from_the_perfect_film_eV": -1.02, "shift_with_the_hole_eV": {"r²SCAN": -1.26, "LAK": -1.3, "HSE06": -1.31}}, {"line": "Ga 2p of atom 25", "is": "the nearest metal to an H on metal", "neighbours": "O at 1.90, 1.91, 1.94 and 2.12 Å; H at 1.58 Å; nearest metal Zn at 2.90 Å", "from_the_defect_Å": 1.58, "in_the_perfect_film": "O at 1.81, 1.85, 1.86 and 1.88 Å; nearest metal Zn at 2.75 Å", "moved_from_there_Å": 0.42, "initial-state_shift_in_r²SCAN_eV": -0.52, "of_which_the_change_from_the_perfect_film_eV": -0.43, "shift_with_the_hole_eV": {"r²SCAN": -0.77, "LAK": -0.76, "HSE06": -0.84}}, {"line": "In 3d of atom 14", "is": "a metal with a share of the trapped electrons", "neighbours": "O at 2.10, 2.19, 2.25 and 2.30 Å; nearest metal Ga at 2.67 Å", "from_the_defect_Å": 1.52, "in_the_perfect_film": "O at 2.02, 2.04, 2.05 and 2.06 Å; nearest metal Ga at 3.21 Å", "moved_from_there_Å": 0.61, "s_electrons_gained_in_r²SCAN": 0.08, "initial-state_shift_in_r²SCAN_eV": -0.37, "of_which_the_change_from_the_perfect_film_eV": -0.07, "shift_with_the_hole_eV": {"r²SCAN": -0.82, "LAK": -0.86, "HSE06": -0.92}}, {"line": "Ga 2p of atom 39", "is": "a metal with a share of the trapped electrons", "neighbours": "O at 1.91, 1.92 and 1.95 Å; nearest metal In at 2.67 Å", "from_the_defect_Å": 1.71, "in_the_perfect_film": "O at 1.84, 1.85, 1.88 and 1.91 Å; nearest metal Zn at 2.88 Å", "moved_from_there_Å": 0.2, "s_electrons_gained_in_r²SCAN": 0.08, "initial-state_shift_in_r²SCAN_eV": -0.14, "of_which_the_change_from_the_perfect_film_eV": -0.19, "shift_with_the_hole_eV": {"r²SCAN": -0.74, "LAK": -0.77, "HSE06": -0.79}}], "other_atoms_within_4_Å": {"columns": "the atom (and its neighbours), its distance from the defect in Å, its initial-state shift in r²SCAN, and the change in that from the perfect film, in eV", "rows": ["Ga 53 (4 O and 1 H, was 4 O) 2.20 0.18 0.26", "O 129 (In2Ga) 2.31 0.02 -0.17", "O 134 (In2Ga2) 2.39 0.27 -0.08", "O 133 (InGa2Zn) 2.51 0.02 -0.08", "In 17 (6 O) 2.63 0.51 0.16", "O 169 (InGaZn) 2.67 0.03 -0.06", "O 104 (InGaZn2) 2.68 -0.28 -0.37", "Zn 55 (4 O) 2.75 -0.04 -0.06", "O 157 (InGa2) 2.92 -0.29 -0.21", "O 95 (GaZn2) 2.92 -0.27 -0.03", "O 140 (In2Zn2) 3.04 -0.46 -0.02", "In 4 (6 O) 3.07 -0.42 -0.11", "O 87 (Ga2Zn) 3.11 -0.69 -0.69", "O 154 (Ga2Zn) 3.17 -0.56 -0.39", "Ga 44 (5 O) 3.22 -0.60 -0.10", "O 124 (Ga2Zn) 3.24 -0.22 -0.10", "O 159 (InGa3) 3.25 -0.17 -0.12", "O 106 (InGa2) 3.30 -0.02 -0.36", "In 9 (6 O) 3.39 -0.53 -0.29", "Ga 33 (5 O) 3.39 -0.16 -0.15", "O 145 (InGaZn) 3.44 -0.73 -0.53", "O 75 (In2Zn2) 3.44 -0.76 -0.35", "O 164 (InGaZn) 3.50 -0.33 -0.31", "O 130 (In3Ga) 3.51 -0.17 -0.17", "Zn 64 (5 O) 3.62 -0.22 -0.07", "Zn 57 (4 O) 3.80 -0.18 -0.31", "Ga 49 (5 O, was 4 O) 3.84 -0.56 -0.34", "O 121 (Ga2Zn) 3.87 -0.18 -0.11", "Ga 34 (4 O) 3.94 -0.14 0.09"]}, "initial-state_shifts_in_r²SCAN_of_the_cell's_98_O": {"mean_change_from_the_perfect_film_of_the_19_within_4_Å_eV": -0.27, "greatest_eV": {"here": 1.0, "at_the_same_sites_in_the_perfect_film": 1.08}, "number_over_+0.8_eV": {"here": 2, "at_the_same_sites_in_the_perfect_film": 3}}, "rough_addition_to_the_shifts_beside_the_defect_if_it_were_alone,_with_no_background_or_free_carriers,_as_a_point_charge_in_the_film's_calculated_static_permittivity_eV": -0.21, "mean_seconds_for_one_hole_on_16_vCPUs,_with_the_last_two_starting_from_r²SCAN's_orbitals": {"the start in PBEsol": 326, "r²SCAN": 570, "LAK": 641, "HSE06": 3261}, "run_times": ["r²SCAN ground state, with core levels and field gradients, in VASP, 2 runs (171 atoms): 851 to 1,251 s each on 16 vCPUs (AMD EPYC).", "single points with a core hole in r²SCAN, then LAK, then HSE06, in VASP, 4 runs (171 atoms): 4,402 to 5,164 s each on 16 vCPUs (AMD EPYC, Intel Xeon).", "LAK ground state, with core levels and field gradients, in VASP (171 atoms): 780 s on 16 vCPUs (AMD EPYC).", "HSE06 ground state, with core levels and field gradients, in VASP (171 atoms): 3,153 s on 16 vCPUs (AMD EPYC)."]}